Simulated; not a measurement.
{"formula": "Ba3MgTa2O9", "space_group": "P-3m1", "property": "relaxed structure and ground state", "method": {"name": "SCAN", "program": "VASP 6.6.1", "in_general": "The crystal is relaxed with density functional theory in VASP, a plane-wave PAW code, using SCAN, a meta-GGA functional, with spin. DFT starts from a learned potential's guess (PET-MAD or PET-OMat) where that lies near the starting structure, and from the starting structure too where the guess goes far. A few collinear magnetic orders are tried wherever a moment survives, and the relaxation keeps the starting symmetry unless such an order lowers it. All this is at 0 K, for perfectly ordered crystals, without zero-point energy, spin–orbit coupling, a Hubbard U or long-range dispersion forces. VASP gives the energies, forces and stresses, and our own optimiser moves the atoms and the cell, with the stress corrected for the finite cutoff."}, "structure": {"cell": {"a": 5.766, "c": 7.083}, "sites": [["Ba", "1a", 0, 0, 0], ["Ba", "2d", "1/3", "2/3", 0.3355], ["Mg", "1b", 0, 0, 0.5], ["Ta", "2d", "1/3", "2/3", 0.8223], ["O", "3e", 0.5, 0, 0], ["O", "6i", 0.172, 0.828, 0.6747]], "relaxed_in": "SCAN", "starting_structure": "a measured one from the Crystallography Open Database", "before_relaxation": {"space_group": "P-3m1", "cell": {"a": 5.774, "c": 7.094}, "sites": [["Ba", "1a", 0, 0, 0], ["Ba", "2d", "1/3", "2/3", 0.335], ["Mg", "1b", 0, 0, 0.5], ["Ta", "2d", "1/3", "2/3", 0.8224], ["O", "3e", 0.5, 0, 0], ["O", "6i", 0.1708, 0.8292, 0.6748]]}}, "values": {"volume_Å3_per_atom": 13.59, "density_g_per_cm3": 7.67, "formation_energy_eV_per_atom": -3.317, "band_gap_eV": 3.88, "least_direct_gap_eV": 4.06, "magnetic_order": "none"}, "measured": ["Measured at an unlisted temperature: a = 5.774 Å and c = 7.094 Å (Lufaso, Chemistry of Materials, 2004; COD 4000400). The relaxed volume is 0.4% smaller. In the measured cell, the relaxed fractional coordinates put every atom within 0.02 Å of its measured place."], "notes_on_the_results": {"notes": ["Relaxed Ba₃MgTa₂O₉: space group P-3m1, 15 atoms in the primitive cell, 13.59 Å³ per atom, 7.67 g/cm³", "Neighbours: Ba1 has 12 O (6 at 2.87 and 6 at 2.88 Å) [BaO₁₂ cuboctahedron]. Ba2 has 12 O (6 at 2.88, 3 at 2.89 and 3 at 2.90 Å) [BaO₁₂ cuboctahedron]. Mg has 6 O at 2.12 Å [MgO₆ octahedron]. Ta has 6 O (3 at 1.92 and 3 at 2.09 Å) [TaO₆ octahedron]. O1 has 2 Ta at 2.09 Å (180° apart) and 4 Ba (2 at 2.88 and 2 at 2.90 Å). O2 has 1 Ta at 1.92 Å, 1 Mg at 2.12 Å and 4 Ba (1 at 2.87, 2 at 2.88 and 1 at 2.89 Å). The shortest Ba–Ta distance is 3.45 Å and Ba–Mg 3.53 Å.", "Formation energy: −3.317 eV per atom, from bcc Ba (space group Im-3m), hcp Mg (space group P6_3/mmc), bcc Ta (space group Im-3m) and O₂ molecules.", "Magnetism: no moments survive from a start with parallel spins.", "Band gap (SCAN): 3.88 eV, indirect, from A to Γ. The least direct gap is 4.06 eV, at Γ."]}, "run_times": {"this_calculation": ["VASP, SCAN single point, 2 runs (15 atoms): 4.3 min (5×5×5 k-mesh) and 6.2 min (36 k-points, spin-polarised, light settings) on 4 vCPUs.", "The learned potential PET-OMat, finite-difference Hessian to precondition DFT's relaxation (15 atoms): 13 s on 4 vCPUs (AMD EPYC).", "VASP, SCAN relaxation (15 atoms, 36 k-points, 3 steps): 3.1 min on 16 vCPUs (AMD EPYC).", "VASP, SCAN single point with band energies (15 atoms, 4×4×4 k-mesh, bands at 46 k-points): 4.0 min on 16 vCPUs (AMD EPYC).", "Together these used 2.6 vCPU-hours."]}}